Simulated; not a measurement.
{"formula": "Nb2O5", "space_group": "C2/c", "property": "point defect", "of": {"defect": "Si on Nb's site"}, "method": {"name": "HSE06 supercell at one k-point, with the atoms relaxed from where r²SCAN left them after a search in PBEsol, and corrected for its size, with r²SCAN's changes of energy in a larger supercell of 168 atoms", "program": "VASP 6.6.1, with our DFT code for the band gap and the permittivities, and pydefect 0.10.1 for the correction", "known_error": "Only two deep acceptors' levels were checked, which were 0.06 and 0.13 eV deeper than measured; those tests had no larger supercell and no relaxation in the hybrid. This method failed a later check on impurities of many sorts, though it would have passed without the cases in Ge. It missed 11 of 52 measured levels, and we allowed at most a fifth. With each missed one put at a band edge, it was off by 17% of the gap on average, and a guess of mid-gap by 24%. That leaves out 54 more, which it hadn't settled or hadn't been run for. Of the 33 in hosts other than Ge it missed 2, and was off by 9%, against that guess's 24%."}, "notes": ["Charges from +3 to −1 were calculated, in a supercell of 70 atoms whose images lie 9.7 Å apart. There, at one mean-value k-point, away from Γ, VASP relaxed 57 defect structures with PBEsol, and then, with r²SCAN, the best at each charge that the defect held. A relaxation stops, often at its first step in the second functional, once it is predicted to gain under 4 meV more in the first or 8 meV in the second, and that gain is counted. One that runs out of steps may have up to 50 meV left. The size correction (after Kumagai and Oba) uses a static permittivity of 17 to 58 by axis.", "Each charge's spin was chosen at a k-point that splits degenerate levels, and in PBEsol unless another came close there, so a higher one may be the true one. Only the nearest neighbours are listed, so longer bonds may be left out.", "In such a compound of Nb, HSE06's gap may be too wide as well as too narrow, and the levels' depths err with it.", "The remaining notes are on the crystal's structure and ground state.", "In a wide-gap oxide of Ti, V, Nb, Ta, Mo or W, the gap in r²SCAN is typically 0 to 15% below the measured edge of absorption, by our tests."], "caution": "Some of these results are doubtful; see the notes after them.", "structure": {"cell": {"a": 12.795, "b": 4.893, "c": 5.579, "beta": 104.56}, "sites": [["Nb", "8f", 0.1403, 0.2423, 0.251], ["O", "4e", 0, 0.1058, 0.25], ["O", "8f", 0.1099, 0.4453, 0.9733], ["O", "8f", 0.2055, 0.07, 0.6281]], "relaxed_in": "r²SCAN", "starting_structure": "a measured one from the Crystallography Open Database"}, "values": {"host_band_gap_eV": 4.1, "stable_charges": [3, -1], "transition_levels": [{"charges": "+3/-1", "above_valence_band_eV": 1.69, "below_conduction_band_eV": 2.41}]}, "ground_state": {"method": "r²SCAN", "program": "our DFT code", "energy_above_hull_meV_per_atom": 0, "magnetic_order": "none"}, "notes_on_the_results": {"notes": ["VASP then relaxed the perfect cell and five of the defect's structures in HSE06, on the same lattice. The perfect cell's atoms moved by up to 0.05 Å, which gained 0.19 eV, and the defect's structures were given the same moves beforehand. The valence-band top is the perfect cell's highest level, moved by r²SCAN's step from its k-point to the true top. The gap of 4.10 eV is HSE06's by our DFT code on r²SCAN's structure, plus the 0.03 eV by which relaxing widened it at the cell's k-point.", "With r²SCAN, VASP also relaxed the states that are stable or nearly so in a larger supercell, of 168 atoms whose images lie 12.8 Å apart, and corrected them likewise. That changed their energies by +0.39 eV at +3, +0.13 eV at +2, −0.01 eV at +1, −0.12 eV at 0 and +0.03 eV at −1. HSE06 wasn't run in that cell, and its energies at those charges are given the same changes.", "As the Fermi level rises through the gap, the defect's charge goes from +3 to −1. (+3/−1) lies 1.69 eV above the valence-band top and 2.41 eV below the conduction-band bottom. It takes more than one electron at once (negative U), and there the charge +2 lies 0.74 eV higher, +1 lies 0.56 eV higher and 0 lies 0.39 eV higher.", "Counting from the valence-band top, the study from r²SCAN's energies, in HSE06's gap of 4.07 eV on r²SCAN's structure, has (+3/−1) at 1.53 eV.", "At a charge of −1, it has 6 O at 1.73 to 1.90 Å, where Nb had 5 O at 1.78 to 2.12 Å. At a charge of +3, with two unpaired electrons and 95% of the atoms' spin on two O, it has 4 O at 1.62 to 1.67 Å, where Nb had 5 O at 1.78 to 2.12 Å (of which 3 O are now 2.67 to 3.41 Å away), and lies 1.6 Å off the site, and one O atom has moved 1.7 Å off its site, and two O have formed a bond of 1.22 Å.", "At a charge of +1 it can rearrange, but the best such structure that was found misses being stable by 0.56 eV where it comes nearest: it has 6 O at 1.70 to 1.90 Å, where Nb had 5 O at 1.78 to 2.12 Å, and lies 0.4 Å off the site, and one O atom has moved 0.9 Å towards the defect's site, and two O have formed a bond of 1.52 Å.", "The defect's own relaxation in HSE06 gained 0.11 eV at +3, 0.05 eV at +2, 0.04 eV at +1, 0.23 eV at 0 and 0.02 eV at −1.", "The following capture's numbers are only for information, and aren't settled, since one of its two states isn't counted as stable. At a charge of 0 the defect can capture an electron from the conduction-band bottom, which frees 2.80 eV. The atoms then move, by 3.2 amu^½ Å in mass-weighted distance, and give 1.42 eV to phonons, so the emission peaks at 1.38 eV. Of that relaxation, 0.34 eV is the correction for the cell's size, mostly for the ions' polarisation beyond it. The motion and its forces are only those within the cell. By the forces that set off that motion, the phonons' mean energy is 58 meV, and so the Huang–Rhys factor is 25. That makes the band 0.67 eV wide at half its height in the cold, and 0.75 eV at 300 K. The two states' parabolas cross 0.34 eV up, which is the classical barrier to capture without light. Any error in HSE06's gap passes into these energies. This capture is at the level (0/−1), 1.30 eV above the valence-band top and 2.80 eV below the conduction-band bottom. That isn't among the levels above, since the state at a charge of 0 misses being stable by 0.39 eV where it comes nearest. In that state, with one unpaired electron and 79% of the atoms' spin on one O, it has 6 O at 1.72 to 1.88 Å, where Nb had 5 O at 1.78 to 2.12 Å, and lies 0.3 Å off the site.", "The functionals r²SCAN, HSE06 and DD-RSH-CAM agree that this defect can turn positive (a donor level) or negative (an acceptor level), and that it is stable at a charge of +3 and −1. A level counts here however deep it is, and needn't dope the crystal. The one level that can be compared is (+3/−1): r²SCAN, HSE06 and DD-RSH-CAM put it 38%, 41% and 50% of the way up their gaps, and differ by 12% of the gap. These results aren't independent: each hybrid starts from r²SCAN's structures and spins and tries no other charge, and r²SCAN takes HSE06's band edges."]}, "run_times": {"this_property": ["Our DFT code, r²SCAN single point (14 atoms, 60 k-points): 4 s on 4 vCPUs (AMD EPYC).", "Our DFT code, HSE06 single point with band energies (14 atoms, 36 k-points, bands at 7 k-points): 54 s on 16 vCPUs (AMD EPYC).", "Our DFT code, r²SCAN single point with band energies (14 atoms, 120 k-points, bands at 4 k-points): 5 s on 4 vCPUs (AMD EPYC).", "Our DFT code, r²SCAN DFPT Γ-point phonons, permittivity and Born charges with their ground state (14 atoms, 60 k-points, further k-points of its own for the field's response): 16 s on 16 vCPUs (AMD EPYC).", "pydefect, finite-size charge corrections, 67 runs: 1 to 5 s each on 4 vCPUs (AMD EPYC), summing to 2.8 min.", "Its runs, timed or not, include those on the perfect crystal, and the semilocal search for the defect's structures."]}}